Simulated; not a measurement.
{"formula": "Sr(PF6)2", "space_group": "P-4m2", "property": "spin–orbit splittings at the band edges", "method": {"name": "r²SCAN with spin–orbit coupling", "program": "dft", "known_error": "In our tests on 11 semiconductors with no atom heavier than tellurium, r²SCAN's split-off energies were typically 5% under the measured ones (in Carrier and Wei, arXiv:cond-mat/0403409), while its gaps are usually too narrow, and its spin splittings have had only one test against measurement (Sakano et al., arXiv:1205.3005)."}, "notes": ["The bands, and so the gap, were made self-consistent with spin–orbit coupling, with no atom moved.", "The remaining notes are on the crystal's structure and ground state.", "The gap of a halide in r²SCAN+rVV10 is typically 25 to 35% too narrow, by our tests."], "structure": {"cell": {"a": 5.287, "c": 7.304}, "sites": [["Sr", "1a", 0, 0, 0], ["P", "2g", 0, 0.5, 0.2646], ["F", "2g", 0, 0.5, 0.0315], ["F", "2g", 0, 0.5, 0.4773], ["F", "8l", 0.2143, 0.2824, 0.2514]], "relaxed_in": "r²SCAN+rVV10", "starting_structure": "a calculated one, made by putting other elements into a structure from the Materials Project or the Crystallography Open Database and relaxing it with the learned potential PET-OMat"}, "values": {"r²SCAN_gap_without_the_coupling_eV": 8.73, "r²SCAN_gap_with_the_coupling_eV": 8.73, "valence_top_at": "M", "conduction_bottom_at": "Γ", "valence_spin_splitting_meV": 0, "valence_spin_splitting_coefficient_α_eV_Å": "under 0.05", "conduction_spin_splitting_meV": 0, "conduction_spin_splitting_coefficient_α_eV_Å": "under 0.05"}, "ground_state": {"method": "r²SCAN+rVV10", "program": "dft", "energy_above_hull_meV_per_atom": 3, "magnetic_order": "none"}, "notes_on_the_results": {"notes": ["Without the coupling, neither edge is a threefold level that lies clear of the other bands, so no split-off energy is given.", "Spins at the valence edge: the band's two branches lie within 1 meV of each other. Near M they have no splitting that is linear in k, or one with a coefficient under 0.05 eV Å.", "Spins at the conduction edge: the band's two branches lie within 1 meV of each other. Near Γ they have no splitting that is linear in k, or one with a coefficient under 0.05 eV Å."]}, "run_times": {"this_property": ["r²SCAN single point, 2 runs (15 atoms): 10 s (54 k-points) and 15 s (245 k-points) on 4 vCPUs (AMD EPYC).", "r²SCAN single point with band energies, 2 runs (15 atoms, 54 k-points): 9 s (bands at 6 k-points) and 18 s (bands at 40 k-points) on 4 vCPUs (AMD EPYC).", "r²SCAN+SOC single point with band energies (15 atoms, 54 k-points, with a search for the band edges over many further k-points): 29 s on 16 vCPUs (AMD EPYC).", "Together these used 11 vCPU-minutes."]}}